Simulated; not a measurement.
{"formula": "Na2CdSnS4", "space_group": "I-4", "property": "relaxed structure and ground state", "method": {"name": "B3LYP", "program": "dft", "in_general": "The crystal is relaxed with density functional theory in a plane-wave PAW code, using B3LYP, a hybrid functional that was fitted to molecules, with a fifth of exact exchange, with spin. DFT starts from a learned potential's guess (PET-MAD or PET-OMat) where that lies near the starting structure, and from the starting structure too where the guess goes far. A few collinear magnetic orders are tried wherever a moment survives, and the relaxation keeps the starting symmetry unless such an order lowers it. All this is at 0 K, for perfectly ordered crystals, without zero-point energy, spin–orbit coupling, a Hubbard U or long-range dispersion forces. Here r²SCAN relaxes each crystal first and searches its magnetic orders. B3LYP then relaxes it again on a coarser k-mesh, and its energy is corrected to the usual mesh by the change that r²SCAN shows between the two. In HSE06, where we tested it, that leaves an error of about 2 meV per atom in an insulator, and up to 20 in a metal. Where both functionals give a crystal no moments and a gap of over 0.15 eV, and r²SCAN shows that the coarser mesh displaces its structure, that is corrected in the same way."}, "values": {"volume_Å3_per_atom": 28.07, "density_g_per_cm3": 3.0, "formation_energy_eV_per_atom": -0.967, "band_gap_eV": 3.19, "least_direct_gap_eV": 3.19, "magnetic_order": "none"}, "structure": {"cell": {"a": 6.362, "c": 11.095}, "sites": [["Na", "2a", 0, 0, 0], ["Na", "2c", 0, 0.5, 0.25], ["Cd", "2b", 0, 0, 0.5], ["Sn", "2d", 0, 0.5, 0.75], ["S", "8g", 0.2121, 0.2646, 0.6283]], "relaxed_in": "B3LYP", "starting_structure": "a calculated one from the Materials Project", "before_relaxation": {"space_group": "C2", "cell": {"a": 9.004, "b": 10.498, "c": 6.467, "beta": 133.8}, "sites": [["Na", "2a", 0, 0, 0], ["Na", "2b", 0, 0.2537, 0.5], ["Cd", "2a", 0, 0.4873, 0], ["Sn", "2b", 0, 0.7374, 0.5], ["S", "4c", 0.2115, 0.6117, 0.4719], ["S", "4c", 0.2296, 0.8597, 0.9403]]}}, "notes_on_the_results": {"notes": ["Relaxed Na₂CdSnS₄: space group I-4, 8 atoms in the primitive cell, 28.07 Å³ per atom, 3.00 g/cm³", "The crystal began in space group C2 with 8 atoms in the primitive cell, and ended within 0.03 Å of this higher symmetry.", "Neighbours: Na1 has 4 S at 2.76 Å [NaS₄ tetrahedron, angles 105 to 118°]. Na2 has 4 S at 2.83 Å [NaS₄ tetrahedron, angles 103 to 123°]. Cd has 4 S at 2.58 Å [CdS₄ tetrahedron]. Sn has 4 S at 2.43 Å [SnS₄ tetrahedron]. S has 1 Sn at 2.43 Å, 1 Cd at 2.58 Å and 2 Na at 2.76 and 2.83 Å.", "Formation energy: −0.967 eV per atom, from bcc Na (space group Im-3m), hcp Cd (space group P6_3/mmc), grey Sn (space group Fd-3m) and orthorhombic S₈ (space group Fddd).", "Magnetism: no moments.", "r²SCAN had relaxed the crystal to 26.72 Å³ per atom.", "The first relaxation, in r²SCAN, raised the starting structure's symmetry, so B3LYP began with the higher symmetry.", "Band gap (B3LYP): 3.19 eV, direct, at Γ. On this structure r²SCAN's gap is 2.37 eV, and direct."]}, "run_times": {"this_calculation": ["r²SCAN single point, 3 runs (8 atoms): from 4 s (3×3×3 k-mesh) to 16 s (48 k-points, spin-polarised) on 4 vCPUs, summing to 32 s.", "r²SCAN relaxation, 3 runs (8 atoms): from 14 s (48 k-points, 6 steps) to 25 s (180 k-points, 2 steps) on 4 vCPUs (Intel Xeon 6975P-C), summing to 56 s.", "B3LYP relaxation, 2 runs (8 atoms, 3×3×3 k-mesh): 19 s (2 steps) and 62 s (6 steps) on 16 vCPUs.", "r²SCAN single point with band energies, 2 runs (8 atoms, 36 k-points): 5 s (bands at 5 k-points) and 14 s (bands at 109 k-points) on 4 vCPUs (AMD EPYC).", "B3LYP single point with band energies (8 atoms, 48 k-points, bands at 2 k-points): 29 s on 16 vCPUs (Intel Xeon).", "Together these used 36 vCPU-minutes."]}}